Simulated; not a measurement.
{"molecule": "WCp(CO)(NO)", "what": "How carbonyl(cyclopentadienyl)(nitrosyl)tungsten ionises, takes up an electron and breaks into ions, in the gas", "formula": "C6H5NO2W", "ligands": {"Cp": "cyclopentadienyl", "CO": "carbonyl", "NO": "nitrosyl"}, "about": "Each species is calculated as one molecule in vacuum, in its lowest form found. Molecules are chosen to fill series, and some have never been made.", "series": ["The ions of MCp(CO)(NO), in the gas", "The ions of WCp(CO)ₙ(NO), in the gas", "Ions by the loss of Cp from MCp(CO)(NO), in the gas", "Ions by the loss of Cp from WCp(CO)ₙ(NO), in the gas", "Ions by the loss of CO from MCp(CO)(NO), in the gas", "Ions by the loss of NO from MCp(CO)(NO), in the gas", "Ions by the loss of NO from WCp(CO)ₙ(NO), in the gas"], "method": {"program": "PySCF 2.15.1, with density fitting. Our own code converges most of its orbitals, by direct minimisation, moves the atoms, and does some of its sums in a faster order.", "structures": "Relaxed in ωB97X-D3(BJ) and def2-TZVP (def2-SVP on C and H past 12 atoms), with core potentials beyond Kr, and with diffuse s and p functions for an anion. Differences of its forces gave the harmonic vibrations. Hirshfeld's charges and spins rest on spherical, spin-restricted Hartree–Fock atoms in their ground configurations, with fractional fillings.", "search": "A neutral's shapes, conformers and spins were searched with the learned potential OrbMol-v2, and then with DFT. Each ion was relaxed in its likely spins, first in def2-SVP, from the neutral's structure, from forms that the potential proposed and, with up to 8 atoms, from stretched and bent ones. It's the lowest form that any start reached, even if its bonds changed. Other isomers weren't searched for, and may lie lower.", "energies": "Differences of single points on those structures, with all electrons and scalar relativity (X2C), in x2c-TZVPPall with diffuse s, p and d functions (on H, x2c-TZVPall with a diffuse s). Each electronic state is the lowest found in ωB97X-D3(BJ), and the other methods start from it. Open shells are unrestricted, and so is a singlet where that was found to lower it. The main method is ωB97M-V, whose VV10 term is added after convergence, and B2GP-PLYP is a double hybrid. Each species has the spin that is lowest in ωB97M-V, unless all three other functionals put another lower. PBE0, and r²SCAN more so, tend to spread a hole or an extra electron too widely, which makes such ions too stable. An anion counts only if it holds its electron, in ωB97M-V and at its own structure, since the energy of one that doesn't depends on the basis.", "shared_terms": "Every method's value includes the same spin–orbit shift, from two-component X2C with Boettger's screening, in a split-valence basis, with 30% exact and 70% non-collinear Slater exchange, whose spin part is scaled where a transition metal's spin would otherwise change. In tests that scaling itself lowered a state by up to 0.14 eV (2% of an ionisation energy), and which states had it isn't recorded. The shift can also miss much of a degenerate level's lowering, which matters most in small radicals of heavy metals. Adiabatic values and thresholds are for 0 K, with the same unscaled zero-point energies. Vertical ones have none. An affinity is positive where the anion lies below the neutral.", "neutrals_whose_search_was_refined_in_PBE0-D3(BJ)_in_dft": ["WCp(CO)(NO)", "Cp", "CO", "NO"]}, "checks_against_measurements": ["On 24 measured vertical ionisation energies of transition metals' compounds (d⁰ and d¹⁰ halides and oxides, metallocenes and two carbonyls), ωB97M-V is off by a mean of 0.22 eV (2.3%), which passes the limit of 5% that was set beforehand, as do its trends. It had no case like this one, so this counts as unchecked.", "On 23 measured adiabatic ionisation energies of transition metals' compounds (small oxides, carbonyls, Cp compounds and three monofluorides), ωB97M-V is off by a mean of 0.22 eV (2.9%), which passes the limit of 5% that was set beforehand, as do its trends. It had no case like this one, so this counts as unchecked.", "On 36 measured adiabatic electron affinities of transition metals' compounds (mostly oxides and carbonyls, with only two halides), ωB97M-V is off by a mean of 0.20 eV (9.8%), which passes the limit of 12% that was set beforehand, as do its trends. It had no case like this one, so this counts as unchecked.", "On 14 measured vertical detachment energies (two thirds of them of metal halides' closed-shell anions), ωB97M-V is off by a mean of 0.13 eV (2.7%), but that is too few to judge. It gave no value for 1 more. Its mean signed error is -2.0%, and its largest is 0.22 eV. Its differences between related molecules are 17% off, and 5 of the 5 that are clearly not zero have the right sign. The other methods' mean errors are PBE0-D3(BJ) 11.1% on 14, r²SCAN-D4 15.0% on 14, B2GP-PLYP-D3(BJ) 5.4% on 14, CCSD(T) 1.2% on 14.", "On 16 measured thresholds of dissociative ionisation (of halomethanes, three hydrides and three carbonyls), ωB97M-V is off by a mean of 0.25 eV (2.1%), which passes the limit of 3% that was set beforehand, as do its trends. It had no case like this one, so this counts as unchecked.", "Vertical affinities and the other thresholds have no check of their own."], "check_of_the_search": "120 of these molecules, of up to 25 atoms, were drawn at random and calculated again from other starts, with twice the search. Of 63 main-group ones, 59 kept their ionisation energies and adiabatic affinity within 0.05 eV (about 0.5% of an ionisation energy), and in 1 a value changed by over 0.2 eV or only one search found the ion. Of 57 with a transition metal, 54 kept their ionisation energies and adiabatic affinity within 0.05 eV (about 0.5% of an ionisation energy), and in none a value changed by over 0.2 eV or only one search found the ion.", "check_in_a_second_code": "Psi4 1.11 repeated ωB97M-V's single points for 56 small molecules drawn at random, from its own first guess and with no search for the electronic state. Of 99 adiabatic ionisation energies and affinities, 88 agree within 0.02 eV (about 0.2% of an ionisation energy, or 1% of an affinity), and 9 differ by over 0.1 eV. In 8 of those Psi4's total energies are the higher, as they would be if it stopped in a higher state. The median difference is 0.3 meV. ", "doubts": ["Some of these results are doubtful; see the notes after them."], "ionisation": {"vertical_ionisation_energy": {"eV": {"ωB97M-V": 7.16, "PBE0-D3(BJ)": 7.18, "r²SCAN-D4": 7.18, "B2GP-PLYP-D3(BJ)": 7.95}, "agreement": "They agree on its sign, and span 0.79 eV (11% of ωB97M-V's).", "of_which_eV": {"spin–orbit": 0.01}}, "adiabatic_ionisation_energy": {"eV": {"ωB97M-V": 6.97, "PBE0-D3(BJ)": 7.05, "r²SCAN-D4": 7.1, "B2GP-PLYP-D3(BJ)": 7.81}, "agreement": "They agree on its sign, and span 0.84 eV (12% of ωB97M-V's).", "of_which_eV": {"zero-point": 0.0, "spin–orbit": 0.02}}, "the_ion's_relaxation_from_the_neutral's_structure_in_ωB97M-V_eV": -0.2, "the_orbital_that_is_emptied_in_ωB97M-V": {"percent_on": {"W 5d": 67, "C 2p": 18, "O 2p": 10}, "rms_radius_Å": 1.8, "without_that_electron_it_is_a": "doublet"}}, "attachment": {"vertical_electron_affinity": {"eV": {"ωB97M-V": 1.33, "PBE0-D3(BJ)": 1.37, "r²SCAN-D4": 1.41, "B2GP-PLYP-D3(BJ)": 1.05}, "agreement": "They agree on its sign, and span 0.36 eV (27% of ωB97M-V's).", "of_which_eV": {"spin–orbit": -0.04}}, "adiabatic_electron_affinity": {"eV": {"ωB97M-V": 1.63, "PBE0-D3(BJ)": 1.61, "r²SCAN-D4": 1.62, "B2GP-PLYP-D3(BJ)": 1.32}, "agreement": "They agree on its sign, and span 0.31 eV (19% of ωB97M-V's).", "of_which_eV": {"zero-point": 0.05, "spin–orbit": -0.05}}, "anion's_vertical_detachment_energy": {"eV": {"ωB97M-V": 1.94, "PBE0-D3(BJ)": 1.95, "r²SCAN-D4": 1.91, "B2GP-PLYP-D3(BJ)": 2.24}, "agreement": "They agree on its sign, and span 0.33 eV (17% of ωB97M-V's).", "of_which_eV": {"spin–orbit": -0.02}}, "the_ion's_relaxation_from_the_neutral's_structure_in_ωB97M-V_eV": -0.26, "the_extra_electron's_orbital_in_the_relaxed_anion_in_ωB97M-V": {"percent_on": {"W 5d": 54, "C 2p": 26, "O 2p": 16}, "rms_radius_Å": 1.8, "without_that_electron_it_is_a": "triplet"}}, "breaking": {"a_threshold_is": "The least energy that an electron has to bring, for two parts at rest in their lowest forms. An ion can appear later than that, since no barrier or rate of breaking is calculated, and attachment happens only at the molecule's resonances, which aren't calculated either. A negative threshold means that the step gives out energy. To break a bond into neutrals or an ion pair, an electron usually has to excite the molecule first, which can take several eV more than the energy given. Only the breaks that are listed were calculated, and another, such as one within a ligand or the loss of H2 or HX, may need less.", "breaks": [{"parts": [{"species": "W(CO)(NO)", "name": "carbonyl(nitrosyl)tungsten", "spins": {"W(CO)(NO)": "doublet", "W(CO)(NO)⁺": "triplet", "W(CO)(NO)⁻": "singlet"}, "in_ωB97M-V_eV": {"adiabatic ionisation energy": 7.2, "adiabatic electron affinity": 1.79}}, {"species": "Cp", "name": "cyclopentadienyl radical", "spins": {"Cp": "doublet", "Cp⁺": "triplet", "Cp⁻": "singlet"}, "in_ωB97M-V_eV": {"adiabatic ionisation energy": 8.32, "adiabatic electron affinity": 1.78}}], "thresholds": [{"bond dissociation energy at 0 K": "WCp(CO)(NO) → W(CO)(NO) + Cp", "eV": {"ωB97M-V": 5.17, "PBE0-D3(BJ)": 4.99, "r²SCAN-D4": 4.85, "B2GP-PLYP-D3(BJ)": 5.96}, "agreement": "They agree on its sign, and span 1.11 eV (21% of ωB97M-V's).", "of_which_eV": {"zero-point": -0.2, "spin–orbit": 0.05}}, {"dissociative ionisation": "e⁻ + WCp(CO)(NO) → W(CO)(NO)⁺ + Cp + 2 e⁻", "eV": {"ωB97M-V": 12.37, "PBE0-D3(BJ)": 12.4, "r²SCAN-D4": 12.36, "B2GP-PLYP-D3(BJ)": 13.44}, "agreement": "They agree on its sign, and span 1.08 eV (9% of ωB97M-V's).", "of_which_eV": {"zero-point": -0.2, "spin–orbit": 0.07}, "dissociation_energy_of_WCp(CO)(NO)⁺_into_these_in_ωB97M-V_eV": 5.4}, {"dissociative ionisation": "e⁻ + WCp(CO)(NO) → W(CO)(NO) + Cp⁺ + 2 e⁻", "eV": {"ωB97M-V": 13.49, "PBE0-D3(BJ)": 13.24, "r²SCAN-D4": 13.05, "B2GP-PLYP-D3(BJ)": 14.14}, "agreement": "They agree on its sign, and span 1.09 eV (8% of ωB97M-V's).", "of_which_eV": {"zero-point": -0.12, "spin–orbit": 0.05}, "dissociation_energy_of_WCp(CO)(NO)⁺_into_these_in_ωB97M-V_eV": 6.52}, {"dissociative attachment": "e⁻ + WCp(CO)(NO) → W(CO)(NO)⁻ + Cp", "eV": {"ωB97M-V": 3.38, "PBE0-D3(BJ)": 3.24, "r²SCAN-D4": 3.08, "B2GP-PLYP-D3(BJ)": 3.86}, "agreement": "They agree on its sign, and span 0.78 eV (23% of ωB97M-V's).", "of_which_eV": {"zero-point": -0.22, "spin–orbit": 0.02}, "dissociation_energy_of_WCp(CO)(NO)⁻_into_these_in_ωB97M-V_eV": 5.0}, {"dissociative attachment": "e⁻ + WCp(CO)(NO) → W(CO)(NO) + Cp⁻", "eV": {"ωB97M-V": 3.39, "PBE0-D3(BJ)": 3.26, "r²SCAN-D4": 3.16, "B2GP-PLYP-D3(BJ)": 4.12}, "agreement": "They agree on its sign, and span 0.96 eV (28% of ωB97M-V's).", "of_which_eV": {"zero-point": -0.2, "spin–orbit": 0.05}, "dissociation_energy_of_WCp(CO)(NO)⁻_into_these_in_ωB97M-V_eV": 5.02}, {"ion pair": "e⁻ + WCp(CO)(NO) → W(CO)(NO)⁺ + Cp⁻ + e⁻", "eV": {"ωB97M-V": 10.59, "PBE0-D3(BJ)": 10.67, "r²SCAN-D4": 10.67, "B2GP-PLYP-D3(BJ)": 11.6}, "agreement": "They agree on its sign, and span 1.01 eV (10% of ωB97M-V's).", "of_which_eV": {"zero-point": -0.2, "spin–orbit": 0.07}}]}, {"parts": [{"species": "WCp(NO)", "name": "(cyclopentadienyl)(nitrosyl)tungsten", "spins": {"WCp(NO)": "triplet", "WCp(NO)⁺": "doublet", "WCp(NO)⁻": "quartet"}, "in_ωB97M-V_eV": {"adiabatic ionisation energy": 6.54, "adiabatic electron affinity": 1.39}}, {"species": "CO", "name": "carbon monoxide", "spins": {"CO": "singlet", "CO⁺": "doublet"}, "in_ωB97M-V_eV": {"adiabatic ionisation energy": 14.21}, "notes": ["No form of CO⁻ was found that holds its electron and lies less than 1 eV above CO, in ωB97X-D3(BJ) and without zero-point energy."]}], "thresholds": [{"bond dissociation energy at 0 K": "WCp(CO)(NO) → WCp(NO) + CO", "eV": {"ωB97M-V": 2.26, "PBE0-D3(BJ)": 2.58, "r²SCAN-D4": 2.69, "B2GP-PLYP-D3(BJ)": 3.29}, "agreement": "They agree on its sign, and span 1.03 eV (46% of ωB97M-V's).", "of_which_eV": {"zero-point": -0.12, "spin–orbit": -0.05}}, {"dissociative ionisation": "e⁻ + WCp(CO)(NO) → WCp(NO)⁺ + CO + 2 e⁻", "eV": {"ωB97M-V": 8.8, "PBE0-D3(BJ)": 9.1, "r²SCAN-D4": 9.25, "B2GP-PLYP-D3(BJ)": 9.89}, "agreement": "They agree on its sign, and span 1.09 eV (12% of ωB97M-V's).", "of_which_eV": {"zero-point": -0.09, "spin–orbit": 0.04}, "dissociation_energy_of_WCp(CO)(NO)⁺_into_these_in_ωB97M-V_eV": 1.83}, {"dissociative ionisation": "e⁻ + WCp(CO)(NO) → WCp(NO) + CO⁺ + 2 e⁻", "eV": {"ωB97M-V": 16.47, "PBE0-D3(BJ)": 16.56, "r²SCAN-D4": 16.53, "B2GP-PLYP-D3(BJ)": 17.32}, "agreement": "They agree on its sign, and span 0.85 eV (5% of ωB97M-V's).", "of_which_eV": {"zero-point": -0.12, "spin–orbit": -0.05}, "dissociation_energy_of_WCp(CO)(NO)⁺_into_these_in_ωB97M-V_eV": 9.51}, {"dissociative attachment": "e⁻ + WCp(CO)(NO) → WCp(NO)⁻ + CO", "eV": {"ωB97M-V": 0.87, "PBE0-D3(BJ)": 1.25, "r²SCAN-D4": 1.36, "B2GP-PLYP-D3(BJ)": 1.76}, "agreement": "They agree on its sign, and span 0.89 eV (102% of ωB97M-V's).", "of_which_eV": {"zero-point": -0.17, "spin–orbit": 0.07}, "dissociation_energy_of_WCp(CO)(NO)⁻_into_these_in_ωB97M-V_eV": 2.5}, {"ion pair": "e⁻ + WCp(CO)(NO) → WCp(NO)⁻ + CO⁺ + e⁻", "eV": {"ωB97M-V": 15.08, "PBE0-D3(BJ)": 15.23, "r²SCAN-D4": 15.2, "B2GP-PLYP-D3(BJ)": 15.79}, "agreement": "They agree on its sign, and span 0.71 eV (5% of ωB97M-V's).", "of_which_eV": {"zero-point": -0.17, "spin–orbit": 0.07}}]}, {"parts": [{"species": "WCp(CO)", "name": "carbonyl(cyclopentadienyl)tungsten", "spins": {"WCp(CO)": "sextet", "WCp(CO)⁺": "triplet", "WCp(CO)⁻": "singlet"}, "in_ωB97M-V_eV": {"adiabatic ionisation energy": 6.49, "adiabatic electron affinity": 0.98}}, {"species": "NO", "name": "nitric oxide", "spins": {"NO": "doublet", "NO⁺": "singlet", "NO⁻": "triplet"}, "in_ωB97M-V_eV": {"adiabatic ionisation energy": 9.35, "adiabatic electron affinity": 0.11}}], "thresholds": [{"bond dissociation energy at 0 K": "WCp(CO)(NO) → WCp(CO) + NO", "eV": {"ωB97M-V": 3.59, "PBE0-D3(BJ)": 3.94, "r²SCAN-D4": 4.27, "B2GP-PLYP-D3(BJ)": 4.7}, "agreement": "They agree on its sign, and span 1.11 eV (31% of ωB97M-V's).", "of_which_eV": {"zero-point": -0.13, "spin–orbit": 0.12}}, {"dissociative ionisation": "e⁻ + WCp(CO)(NO) → WCp(CO)⁺ + NO + 2 e⁻", "eV": {"ωB97M-V": 10.07, "PBE0-D3(BJ)": 10.47, "r²SCAN-D4": 10.87, "B2GP-PLYP-D3(BJ)": 10.96}, "agreement": "They agree on its sign, and span 0.89 eV (9% of ωB97M-V's).", "of_which_eV": {"zero-point": -0.11, "spin–orbit": 0.06}, "dissociation_energy_of_WCp(CO)(NO)⁺_into_these_in_ωB97M-V_eV": 3.11}, {"dissociative ionisation": "e⁻ + WCp(CO)(NO) → WCp(CO) + NO⁺ + 2 e⁻", "eV": {"ωB97M-V": 12.94, "PBE0-D3(BJ)": 13.51, "r²SCAN-D4": 13.86, "B2GP-PLYP-D3(BJ)": 14.03}, "agreement": "They agree on its sign, and span 1.09 eV (8% of ωB97M-V's).", "of_which_eV": {"zero-point": -0.1, "spin–orbit": 0.12}, "dissociation_energy_of_WCp(CO)(NO)⁺_into_these_in_ωB97M-V_eV": 5.97}, {"dissociative attachment": "e⁻ + WCp(CO)(NO) → WCp(CO)⁻ + NO", "eV": {"ωB97M-V": 2.6, "PBE0-D3(BJ)": 2.9, "r²SCAN-D4": 3.15, "B2GP-PLYP-D3(BJ)": 3.26}, "agreement": "They agree on its sign, and span 0.66 eV (25% of ωB97M-V's).", "of_which_eV": {"zero-point": -0.16, "spin–orbit": 0.01}, "dissociation_energy_of_WCp(CO)(NO)⁻_into_these_in_ωB97M-V_eV": 4.23}, {"dissociative attachment": "e⁻ + WCp(CO)(NO) → WCp(CO) + NO⁻", "eV": {"ωB97M-V": 3.48, "PBE0-D3(BJ)": 3.74, "r²SCAN-D4": 3.98, "B2GP-PLYP-D3(BJ)": 4.64}, "agreement": "They agree on its sign, and span 1.16 eV (33% of ωB97M-V's).", "of_which_eV": {"zero-point": -0.16, "spin–orbit": 0.12}, "dissociation_energy_of_WCp(CO)(NO)⁻_into_these_in_ωB97M-V_eV": 5.11}, {"ion pair": "e⁻ + WCp(CO)(NO) → WCp(CO)⁺ + NO⁻ + e⁻", "eV": {"ωB97M-V": 9.97, "PBE0-D3(BJ)": 10.27, "r²SCAN-D4": 10.57, "B2GP-PLYP-D3(BJ)": 10.9}, "agreement": "They agree on its sign, and span 0.93 eV (9% of ωB97M-V's).", "of_which_eV": {"zero-point": -0.15, "spin–orbit": 0.06}}]}], "notes": ["In ωB97M-V the lowest dissociative ionisation here is e⁻ + WCp(CO)(NO) → WCp(NO)⁺ + CO + 2 e⁻, at 8.80 eV. It's the lowest in the other methods too.", "In ωB97M-V the lowest dissociative attachment here is e⁻ + WCp(CO)(NO) → WCp(NO)⁻ + CO, at 0.87 eV. It's the lowest in the other methods too."]}, "structures": [{"species": "WCp(CO)(NO)", "spin": "singlet", "spins_relaxed": ["singlet", "triplet"], "electronic_energies_of_other_low_spins_over_this_one_eV": {"triplet": {"ωB97M-V": 0.04, "PBE0-D3(BJ)": 0.08, "r²SCAN-D4": 0.09, "B2GP-PLYP-D3(BJ)": 0.72}}, "in_ωB97X-D3(BJ)": {"parts": [{"part": "W", "count": 1, "Hirshfeld_charge_e": 0.32}, {"part": "Cp", "count": 1, "distances_Å": {"W–C": [2.249, 2.25, 2.355, 2.363, 2.403]}, "Hirshfeld_charge_e": 0.06}, {"part": "CO", "count": 1, "distances_Å": {"W–C": 1.972}, "Hirshfeld_charge_e": -0.12}, {"part": "NO", "count": 1, "distances_Å": {"W–N": 1.79}, "Hirshfeld_charge_e": -0.26}], "angles_degrees": {"C–W–Cp": [120], "C–W–N": [92], "Cp–W–N": [127]}, "zero_point_energy_eV": 2.771, "atoms_Å": "W 0.000 0.000 0.000; C 1.729 -1.370 0.437; C 0.622 -2.162 -0.012; C 0.411 -1.846 -1.404; C 1.367 -0.867 -1.776; C 2.196 -0.570 -0.660; H 2.162 -1.394 1.436; H 0.107 -2.934 0.557; H -0.338 -2.293 -2.057; H 1.442 -0.399 -2.759; H 3.043 0.113 -0.648; C -1.868 -0.506 0.377; O -2.904 -0.936 0.650; N 0.124 0.886 1.551; O 0.294 1.365 2.615"}}, {"species": "WCp(CO)(NO)⁺", "spin": "doublet", "⟨S²⟩_in_ωB97M-V": 0.83, "spins_relaxed": ["doublet", "quartet", "sextet"], "electronic_energies_of_other_low_spins_over_this_one_eV": {"quartet": {"ωB97M-V": 0.26, "PBE0-D3(BJ)": 0.34, "r²SCAN-D4": 0.42, "B2GP-PLYP-D3(BJ)": 0.28}}, "starts_relaxed": {"by the learned potential": 52, "by DFT": 5}, "in_ωB97X-D3(BJ)": {"parts": [{"part": "W", "count": 1, "Hirshfeld_charge_e": 0.52, "Hirshfeld_spin": 1.01}, {"part": "Cp", "count": 1, "distances_Å": {"W–C": [2.246, 2.292, 2.331, 2.337, 2.367]}, "Hirshfeld_charge_e": 0.38, "Hirshfeld_spin": 0.12}, {"part": "CO", "count": 1, "distances_Å": {"W–C": 2.082}, "Hirshfeld_charge_e": 0.15, "Hirshfeld_spin": 0.16}, {"part": "NO", "count": 1, "distances_Å": {"W–N": 1.809}, "Hirshfeld_charge_e": -0.04, "Hirshfeld_spin": -0.28}], "angles_degrees": {"C–W–Cp": [121], "C–W–N": [90], "Cp–W–N": [123]}, "zero_point_energy_eV": 2.773, "atoms_Å": "W 0.000 0.000 0.000; C 0.526 -1.739 -1.460; C 1.321 -0.639 -1.857; C 2.189 -0.299 -0.764; C 1.931 -1.197 0.303; C 0.866 -2.069 -0.102; H -0.226 -2.242 -2.071; H 1.291 -0.144 -2.830; H 2.935 0.498 -0.762; H 2.436 -1.213 1.269; H 0.461 -2.896 0.482; C -2.027 -0.431 -0.205; O -3.103 -0.763 -0.298; N -0.232 0.201 1.782; O -0.273 0.189 2.934"}}, {"species": "WCp(CO)(NO)⁻", "spin": "doublet", "⟨S²⟩_in_ωB97M-V": 0.77, "spins_relaxed": ["doublet", "quartet"], "starts_relaxed": {"by the learned potential": 28, "by DFT": 3}, "in_ωB97X-D3(BJ)": {"parts": [{"part": "W", "count": 1, "Hirshfeld_charge_e": 0.12, "Hirshfeld_spin": 0.92}, {"part": "Cp", "count": 1, "distances_Å": {"W–C": [2.369, 2.381, 2.388, 2.39, 2.401]}, "Hirshfeld_charge_e": -0.3, "Hirshfeld_spin": 0.15}, {"part": "CO", "count": 1, "distances_Å": {"W–C": 1.943}, "Hirshfeld_charge_e": -0.33, "Hirshfeld_spin": 0.01}, {"part": "NO", "count": 1, "distances_Å": {"W–N": 1.794}, "Hirshfeld_charge_e": -0.49, "Hirshfeld_spin": -0.09}], "angles_degrees": {"C–W–Cp": [123], "C–W–N": [92], "Cp–W–N": [145]}, "zero_point_energy_eV": 2.718, "atoms_Å": "W 0.000 0.000 0.000; C 1.887 0.245 -1.411; C 2.279 -0.655 -0.375; C 1.467 -1.822 -0.479; C 0.603 -1.666 -1.605; C 0.863 -0.383 -2.185; H 2.316 1.230 -1.599; H 3.038 -0.467 0.385; H 1.515 -2.695 0.173; H -0.124 -2.395 -1.960; H 0.378 0.033 -3.067; C -1.874 0.131 -0.496; O -2.994 0.187 -0.861; N -0.278 0.927 1.510; O -0.472 1.560 2.530"}}], "notes_on_the_results": {"doubts": ["ωB97M-V lies 0.58 eV outside the other functionals' range for e⁻ + WCp(CO)(NO) → WCp(CO) + NO⁺ + 2 e⁻ (and over 0.3 eV for 5 more thresholds), so the main value is unsure. In smaller compounds of transition metals where it did so, CCSD(T) usually lay towards the others.", "The double hybrid lies 1.04 eV outside the other functionals' range for e⁻ + WCp(CO)(NO) → W(CO)(NO)⁺ + Cp + 2 e⁻ (and over 0.6 eV for the adiabatic ionisation energy, the vertical ionisation energy and 8 more thresholds). Either side may be wrong, as where one determinant describes a species badly.", "The triplet of WCp(CO)(NO) lies too close to its singlet to be sure of its spin.", "In the reference determinant of B2GP-PLYP-D3(BJ), WCp(CO)(NO)⁺ is a mixture of spins (⟨S²⟩ is 1.50, against 0.75 for a pure doublet), which makes B2GP-PLYP-D3(BJ) less sure.", "In the reference determinant of B2GP-PLYP-D3(BJ), WCp(CO)(NO)⁻ is a mixture of spins (⟨S²⟩ is 0.94, against 0.75 for a pure doublet), which makes B2GP-PLYP-D3(BJ) less sure.", "In the reference determinant of B2GP-PLYP-D3(BJ), W(CO)(NO) is a mixture of spins (⟨S²⟩ is 1.44, against 0.75 for a pure doublet), which makes B2GP-PLYP-D3(BJ) less sure.", "The methods disagree on the spin of W(CO)(NO)⁺: the singlet is lower in B2GP-PLYP-D3(BJ), by up to 0.35 eV. The relaxed W(CO)(NO)⁺ is taken as the triplet in every method.", "In ωB97M-V, W(CO)(NO)⁺ is a mixture of spins (⟨S²⟩ is 2.19, against 2.00 for a pure triplet), and no energy is corrected for that.", "In ωB97M-V, W(CO)(NO)⁻ is a mixture of spins (⟨S²⟩ is 0.30, against 0.00 for a pure singlet), and no energy is corrected for that.", "The quintet of WCp(NO) lies too close to its triplet to be sure of its spin.", "The methods disagree on the spin of WCp(NO): the singlet is lower in B2GP-PLYP-D3(BJ), by up to 0.64 eV. The relaxed WCp(NO) is taken as the triplet in every method.", "In ωB97M-V, WCp(NO) is a mixture of spins (⟨S²⟩ is 2.22, against 2.00 for a pure triplet), and no energy is corrected for that.", "In ωB97M-V, WCp(NO)⁺ is a mixture of spins (⟨S²⟩ is 1.22, against 0.75 for a pure doublet), and no energy is corrected for that.", "In the reference determinant of B2GP-PLYP-D3(BJ), WCp(NO)⁻ is a mixture of spins (⟨S²⟩ is 4.08, against 3.75 for a pure quartet), which makes B2GP-PLYP-D3(BJ) less sure.", "The methods disagree on the spin of WCp(CO): the doublet is lower in B2GP-PLYP-D3(BJ), by up to 0.29 eV. The relaxed WCp(CO) is taken as the sextet in every method.", "The methods disagree on the spin of WCp(CO)⁻: the triplet is lower in r²SCAN-D4, by up to 0.02 eV. The relaxed WCp(CO)⁻ is taken as the singlet in every method.", "The methods disagree on the spin of WCp(CO)⁻: the quintet is lower in ωB97M-V, by up to 0.07 eV. The relaxed WCp(CO)⁻ is taken as the singlet in every method.", "In ωB97M-V, WCp(CO)⁻ is a mixture of spins (⟨S²⟩ is 0.77, against 0.00 for a pure singlet), and no energy is corrected for that.", "In the reference determinant of B2GP-PLYP-D3(BJ), WCp(CO)(NO)⁺ at the neutral's structure is a mixture of spins (⟨S²⟩ is 1.55, against 0.75 for a pure doublet), which makes B2GP-PLYP-D3(BJ) less sure.", "In the reference determinant of B2GP-PLYP-D3(BJ), WCp(CO)(NO)⁻ at the neutral's structure is a mixture of spins (⟨S²⟩ is 0.96, against 0.75 for a pure doublet), which makes B2GP-PLYP-D3(BJ) less sure.", "In the reference determinant of B2GP-PLYP-D3(BJ), WCp(CO)(NO) at the anion's structure is a mixture of spins (⟨S²⟩ is 2.36, against 2.00 for a pure triplet), which makes B2GP-PLYP-D3(BJ) less sure."]}, "run_times": ["ωB97X-D3(BJ) relaxations of a neutral species, with its vibrations, and its single points in four functionals and with spin–orbit coupling, and its ions at that structure, its Hartree–Fock orbitals and its dipole in small fields, in PySCF (15 atoms): 1,552 s on 16 vCPUs (AMD EPYC).", "search over the ions' shapes, conformers and spins, with the learned potential OrbMol-v2, 5 runs (5 to 15 atoms): 28 to 139 s each on 4 vCPUs (AMD EPYC).", "ωB97X-D3(BJ) relaxations of a cation, with its vibrations, and its single points in four functionals and with spin–orbit coupling, in PySCF (15 atoms): 2,386 s on 16 vCPUs (Intel Xeon).", "ωB97X-D3(BJ) relaxations of an anion, with its vibrations, and its single points in four functionals and with spin–orbit coupling, in PySCF (15 atoms): 1,859 s on 16 vCPUs (AMD EPYC).", "search over shapes, conformers and spins, with the learned potential OrbMol-v2, 3 runs (5 to 13 atoms): 30 to 120 s each on 4 vCPUs (AMD EPYC).", "ωB97X-D3(BJ) relaxations of a neutral species, with its vibrations, and its single points in four functionals and with spin–orbit coupling, and its ions at that structure, its Hartree–Fock orbitals and its dipole in small fields, in PySCF, 4 runs (2 to 10 atoms): 21 to 1,550 s each on 4 vCPUs (AMD EPYC, Intel Xeon).", "ωB97X-D3(BJ) relaxations of a cation, with its vibrations, and its single points in four functionals and with spin–orbit coupling, in PySCF, 4 runs (2 to 10 atoms): 20 to 1,254 s each on 4 vCPUs (AMD EPYC).", "ωB97X-D3(BJ) relaxations of an anion, with its vibrations, and its single points in four functionals and with spin–orbit coupling, in PySCF, 3 runs (2 to 10 atoms): 55 to 1,647 s each on 4 vCPUs (AMD EPYC).", "ωB97X-D3(BJ) relaxations of a neutral species, with its vibrations, and its single points in four functionals and with spin–orbit coupling, and its ions at that structure, its Hartree–Fock orbitals and its dipole in small fields, in PySCF, 2 runs (13 atoms): 2,792 to 4,436 s each on 8 vCPUs (AMD EPYC).", "ωB97X-D3(BJ) relaxations of a cation, with its vibrations, and its single points in four functionals and with spin–orbit coupling, in PySCF, 2 runs (13 atoms): 1,746 to 1,962 s each on 8 vCPUs (AMD EPYC).", "ωB97X-D3(BJ) relaxations of an anion, with its vibrations, and its single points in four functionals and with spin–orbit coupling, in PySCF, 2 runs (13 atoms): 2,667 to 3,289 s each on 8 vCPUs (AMD EPYC).", "ωB97X-D3(BJ) relaxations of an anion, in PySCF (2 atoms): 14 s on 4 vCPUs (AMD EPYC)."]}